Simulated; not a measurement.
{"property": "hyperfine couplings of a paramagnetic defect, as ESR and ENDOR would see them", "host": "α-Al₂O₃", "formula": "Al2O3", "defect": "Hf on a site of Al next to N on a site of O", "symbol": "Hf_Al–N_O", "charge": -1, "spin_S": "1/2", "method": "Every coupling is calculated by DFT, and not measured, in the plane-wave PAW program VASP 6.6.1 (a patched build), with the tensors as in Szász, Hornos, Marsman and Gali (Phys. Rev. B 88, 075202). Each is under its method's name: the screened hybrid HSE06; DD-PBE0, an unscreened hybrid with a share of 1/ε∞ = 0.322 of exact exchange (with ε∞ from r²SCAN in our DFT code); the meta-GGA r²SCAN; or the GGA PBEsol. With less exact exchange a trapped carrier tends to spread further. The cell has 190 sites, on r²SCAN's lattice from our DFT code, with the Γ point alone, a cutoff of 400 eV and the PAW files Al_GW, Hf_sv, N and O. The starting structure and the spin came from an earlier search over sites, shapes and spins, in r²SCAN and HSE06 in our DFT code. HSE06 relaxed it at that spin, aiming at forces under 0.05 eV/Å. Each method was then made self-consistent at that one structure and spin, from HSE06's orbitals. The contact term includes VASP's perturbative term for the core's polarisation at N and O, which VASP finds with a GGA's potential in every method. It leaves out the frozen core's polarisation at Al and Hf. No quadrupole coupling is given for Hf, as the field gradient there depends too much on the PAW file or on spin–orbit coupling. The calculation is scalar-relativistic, with no spin–orbit coupling, and so has no g shift and no orbital term. It has no vibrations either. Nuclear spins, moments and abundances are from EasySpin's table, after Stone (IAEA INDC(NDS)-0658 and 0650).", "lab_check": "Couplings of a host's own d metal, or of a guest like it, with spin in its d shell are hardly checked, and may be as poor as those of other transition metals. For transition-metal guests' own nuclei, the method missed its check against 28 measured couplings: HSE06's median error in a coupling's size was 39%, with 8 within 30%. DD-PBE0's was 39%, r²SCAN's 51% and PBEsol's 48%. Even the 16 d³ and d⁵ ions of V to Fe, which have little orbital moment, were all too small in size in HSE06, by 30 to 57%. The 5 d⁷ and d⁸ ions of Co, Ni and Cu, whose orbital term is left out, were all too large, by 15 to 216%. For nuclei other than transition-metal guests' own, the method passed its check against 73 measured couplings of 45 centres: HSE06's median error in a coupling's size was 7%, with 65 within 30%. DD-PBE0's was 7%, r²SCAN's 10% and PBEsol's 19%. HSE06's median error in 16 measured quadrupole couplings' sizes was 8%, and 58 of 71 centres had the point group of their source's model. Signs weren't checked, and many of the measured values were read from abstracts or from others' tables. Another 8 measured centres have no finished calculation.", "known_error": "In tests in HSE06 on a few centres, the largest coupling of the atom with the most spin changed by up to 7% in a cell twice as large (5 centres, in SiC, AlN, Si₃N₄ and HfO₂), by up to 3% with a higher cutoff and finer grids (9 centres), and by under 1% when relaxed further (10). In the first two of those tests, weaker couplings changed by up to 11% and 6%. All of those were at the Γ point. For five more centres in smaller cells of InGaZnO₄, In₂O₃ and ZnO, three of them at a mean-value point, the higher cutoff and finer grids changed none by over 4%. In narrower gaps the spin reaches further, and the errors are larger: for Se⁺ in Si, in PBEsol, 512 sites on a mesh changed the nearest Si's coupling by about 20%, and a weaker one by over a factor of two. Each PAW file was tested on a few small radicals or free ions, against all-electron X2C in PySCF in the same functional, with the coupling's operator by our own code. Each isotope below has VASP's error in a for the worst test with s-like spin, and for the worst with pure p or d spin, whose a comes from polarisation alone, where there was such a test. Those errors are percentages of the all-electron HSE06 value, and a positive one lies on the side away from zero. With p or d spin, much of r²SCAN's and PBEsol's difference from HSE06 in a is this error in the core's treatment, so b and the atoms' spins compare the functionals more fairly. The field gradients weren't tested in that way. Quadrupole couplings of B, Zn, Ga, Ge and In may be somewhat off. Searching 61 defects again, with three times the random moves, found a lower state at 7 of their 183 stable charges (4%).", "definitions": "Couplings are for H = S·A·I, with the state's whole spin S, and include the sign of the isotope's magnetic moment. The isotropic part a is the contact term. The axial part b is half of the dipolar principal value of largest size, so an axial tensor has a + 2b along its axis and a − b across it. At g = 2, 28.0 MHz splits a line by 1 mT. Vzz is the electric field gradient's principal value of largest size, and η is |Vxx − Vyy|/|Vzz|. In the methods other than HSE06, b and Vzz are from the principal values whose axes lie nearest to HSE06's. An atom's spin is the net spin, in electrons, of all the space that is nearer to it than to any other atom, so a vacancy's is shared among its neighbours. The parts by angular momentum are those within its PAW sphere, which misses much of a diffuse orbital and can take in some of a neighbour's. Places are in Å from the defect's middle. They and the axes are in the Cartesian frame of the primitive cell below. A small v is a vacancy.", "notes": ["Spin lies in the d shell of Hf. Except in high-spin d⁵ and octahedral d³, the missing orbital term can change its couplings by up to a factor of three, or even their sign.", "The quadrupole coupling of Al may be somewhat too small, through its PAW file."], "structure_in_HSE06": {"in_words": "One N lies on a 4-fold site of O, with 3 Al at 1.82 to 1.92 Å and 1 Hf at 2.05 Å. One Hf lies on a 6-fold site of Al, with 1 N at 2.05 Å and 5 O at 2.06 to 2.21 Å. Those two atoms are 2.05 Å apart.", "atoms_as_element_x_y_z_spin": ["N -0.39 -0.61 -0.73 0.00", "Hf 0.39 0.61 0.73 0.64", "Al 0.38 -2.08 -1.49 0.00", "Al -2.02 -0.73 0.13 0.00", "Al 0.37 0.62 -1.99 0.01", "O 1.21 2.32 1.53 0.01", "O 1.49 -0.94 1.56 0.08", "O -1.51 0.54 1.57 0.07", "O 2.00 0.61 -0.74 0.04", "O -0.37 2.07 -0.75 0.04"]}, "spin_on_all_atoms_by_element": {"HSE06": {"Al": 0.05, "Hf": 0.64, "N": 0.0, "O": 0.31}, "DD-PBE0": {"Al": 0.05, "Hf": 0.64, "N": 0.0, "O": 0.31}, "r²SCAN": {"Al": 0.05, "Hf": 0.63, "N": 0.0, "O": 0.32}, "PBEsol": {"Al": 0.12, "Hf": 0.51, "N": 0.0, "O": 0.38}}, "isotopes": {"¹⁷⁷Hf": {"I": "7/2", "γ/2π_MHz/T": 1.728, "Q_barn": 3.37, "natural_abundance_percent": 18.6, "tests_on_radicals": {"with pure d spin": "none", "with s-like spin": {"all_electron_a_in_HSE06_MHz": 511, "VASP's_error_percent": {"HSE06": 10, "r²SCAN": 10, "PBEsol": 12}}, "VASP's_error_in_b_in_HSE06_percent": -7}}, "¹⁴N": {"I": "1", "γ/2π_MHz/T": 3.078, "Q_barn": 0.02044, "natural_abundance_percent": 99.632, "tests_on_radicals": {"with s-like spin": {"all_electron_a_in_HSE06_MHz": 127, "VASP's_error_percent": {"HSE06": 2, "r²SCAN": 13, "PBEsol": 5}}, "with pure p spin": {"all_electron_a_in_HSE06_MHz": 26.2, "VASP's_error_percent": {"HSE06": 6, "r²SCAN": 67, "PBEsol": 22}}, "VASP's_error_in_b_in_HSE06_percent": 3}}, "²⁷Al": {"I": "5/2", "γ/2π_MHz/T": 11.103, "Q_barn": 0.1466, "natural_abundance_percent": 100.0, "tests_on_radicals": {"with s-like spin": {"all_electron_a_in_HSE06_MHz": 640, "VASP's_error_percent": {"HSE06": -1, "r²SCAN": -5, "PBEsol": 0}}, "with pure p spin": {"all_electron_a_in_HSE06_MHz": -118, "VASP's_error_percent": {"HSE06": 4, "r²SCAN": 11, "PBEsol": -4}}, "VASP's_error_in_b_in_HSE06_percent": 0}}, "¹⁷O": {"I": "5/2", "γ/2π_MHz/T": -5.774, "Q_barn": -0.0256, "natural_abundance_percent": 0.038, "tests_on_radicals": {"with s-like spin": {"all_electron_a_in_HSE06_MHz": -275, "VASP's_error_percent": {"HSE06": 3, "r²SCAN": 15, "PBEsol": 6}}, "with pure p spin": {"all_electron_a_in_HSE06_MHz": -58.8, "VASP's_error_percent": {"HSE06": 5, "r²SCAN": 69, "PBEsol": 19}}, "VASP's_error_in_b_in_HSE06_percent": 2}}}, "about_the_shells": "No symmetry was imposed on the runs. The approximate point group has those of the crystal's operations that keep the nearby atoms within 0.07 Å (0.2 Å in a flexible network, if its bonds match), and the main spins and their couplings within 15%, in HSE06 or on a mesh if one was run. Spins and tensors are averaged over it, since the supercell and its k-point often have less symmetry than the defect. Where they split like nuclei by more than that, the group found is too low. A shell is the nuclei of one element that lie about as far from the defect's middle and whose principal values match within about 5% of the largest, by symmetry or by chance. Its values are their mean, and its place, neighbours and axis are those of one of them. Only the defect's own atoms, those with the most spin and the most strongly coupled are given, and none that lies nearly as close to the defect's image in the next cell. The values are for one frozen structure, whose spin can be gathered on fewer atoms than ESR finds. A real centre that hops or tunnels between like distortions shows their average, and one on another of the host's sites may differ.", "approximate_point_group": "C1", "shells": [{"nucleus": "¹⁷⁷Hf", "count": 1, "role": "the defect's own and the one with the most spin in HSE06", "place_Å": "0.39 0.61 0.73", "neighbours": "1 N at 2.05 Å and 5 O at 2.06 to 2.21 Å", "spin_on_each_atom": {"HSE06": 0.636, "DD-PBE0": 0.644, "r²SCAN": 0.626, "PBEsol": 0.508}, "spin_in_its_sphere_in_HSE06": {"s": 0.004, "p": 0.006, "d": 0.601}, "isotropic_a_MHz": {"HSE06": -66.2, "DD-PBE0": -79.9, "r²SCAN": -46.5}, "axial_b_MHz": {"HSE06": -19.3, "DD-PBE0": -19.5, "r²SCAN": -16.4, "PBEsol": -16.9}, "principal_values_in_HSE06_MHz": [-105, -51.5, -42.2], "axis_of_b_in_HSE06": "0.40 0.71 0.58"}, {"nucleus": "¹⁴N", "count": 1, "role": "the defect's own", "place_Å": "-0.39 -0.61 -0.73", "from_the_nearest_atom_with_the_most_spin_Å": 2.05, "neighbours": "3 Al at 1.82 to 1.92 Å and 1 Hf at 2.05 Å", "spin_on_each_atom": {"HSE06": 0.0, "DD-PBE0": 0.0, "r²SCAN": 0.001, "PBEsol": 0.001}, "spin_in_its_sphere_in_HSE06": {"s": -0.001, "p": -0.007}, "isotropic_a_MHz": {"HSE06": -1.03, "DD-PBE0": -1.17, "r²SCAN": -0.53, "PBEsol": 1.15}, "core's_part_of_a_in_HSE06_MHz": 0.54, "axial_b_MHz": {"HSE06": 0.31, "DD-PBE0": 0.31, "r²SCAN": 0.29, "PBEsol": 0.24}, "principal_values_in_HSE06_MHz": [-1.46, -1.22, -0.4], "axis_of_b_in_HSE06": "0.31 0.54 0.79", "quadrupole_coupling_eQVzz/h_MHz": {"HSE06": -1.32, "DD-PBE0": -1.33, "r²SCAN": -1.28, "PBEsol": -1.27}, "η_in_HSE06": 0.36}, {"nucleus": "²⁷Al", "count": 1, "place_Å": "-2.03 -0.72 2.82", "from_the_nearest_atom_with_the_most_spin_Å": 3.46, "neighbours": "6 O at 1.85 to 2.00 Å", "spin_on_each_atom": {"HSE06": 0.005, "DD-PBE0": 0.005, "r²SCAN": 0.004, "PBEsol": 0.004}, "spin_in_its_sphere_in_HSE06": {"s": 0.002, "p": 0.002, "d": 0.001}, "isotropic_a_MHz": {"HSE06": 22.6, "DD-PBE0": 22.8, "r²SCAN": 18.3, "PBEsol": 5.07}, "axial_b_MHz": {"HSE06": 1.32, "DD-PBE0": 1.31, "r²SCAN": 1.28, "PBEsol": 1.2}, "principal_values_in_HSE06_MHz": [25.2, 21.5, 21.0], "axis_of_b_in_HSE06": "0.35 0.68 -0.65", "quadrupole_coupling_eQVzz/h_MHz": {"HSE06": -6.13, "DD-PBE0": -6.19, "r²SCAN": -5.87, "PBEsol": -5.7}, "η_in_HSE06": 0.34}, {"nucleus": "²⁷Al", "count": 1, "place_Å": "-2.00 2.04 -1.52", "from_the_nearest_atom_with_the_most_spin_Å": 3.58, "neighbours": "6 O at 1.81 to 1.99 Å", "spin_on_each_atom": {"HSE06": 0.004, "DD-PBE0": 0.004, "r²SCAN": 0.004, "PBEsol": 0.006}, "spin_in_its_sphere_in_HSE06": {"s": 0.002, "p": 0.001, "d": 0.001}, "isotropic_a_MHz": {"HSE06": 18.8, "DD-PBE0": 16.7, "r²SCAN": 21.7, "PBEsol": 41.7}, "axial_b_MHz": {"HSE06": 0.79, "DD-PBE0": 0.78, "r²SCAN": 0.77, "PBEsol": 0.68}, "principal_values_in_HSE06_MHz": [20.3, 18.1, 17.8], "axis_of_b_in_HSE06": "0.77 0.10 0.63", "quadrupole_coupling_eQVzz/h_MHz": {"HSE06": -4.33, "DD-PBE0": -4.38, "r²SCAN": -4.12, "PBEsol": -3.93}, "η_in_HSE06": 0.51}, {"nucleus": "¹⁷O", "count": 1, "place_Å": "-0.37 2.07 -0.75", "from_the_nearest_atom_with_the_most_spin_Å": 2.21, "neighbours": "3 Al at 1.81 to 2.05 Å and 1 Hf at 2.21 Å", "spin_on_each_atom": {"HSE06": 0.044, "DD-PBE0": 0.044, "r²SCAN": 0.043, "PBEsol": 0.04}, "spin_in_its_sphere_in_HSE06": {"s": 0.001, "p": 0.01}, "isotropic_a_MHz": {"HSE06": -12.7, "DD-PBE0": -12.0, "r²SCAN": -19.2, "PBEsol": -24.8}, "core's_part_of_a_in_HSE06_MHz": 1.85, "axial_b_MHz": {"HSE06": -3.82, "DD-PBE0": -3.84, "r²SCAN": -3.69, "PBEsol": -3.18}, "principal_values_in_HSE06_MHz": [-20.3, -9.25, -8.45], "axis_of_b_in_HSE06": "0.90 -0.36 -0.23", "quadrupole_coupling_eQVzz/h_MHz": {"HSE06": 2.43, "DD-PBE0": 2.44, "r²SCAN": 2.3, "PBEsol": 2.24}, "η_in_HSE06": 0.95}, {"nucleus": "¹⁷O", "count": 1, "place_Å": "-0.34 -0.85 3.66", "from_the_nearest_atom_with_the_most_spin_Å": 3.36, "neighbours": "4 Al at 1.85 to 1.98 Å", "spin_on_each_atom": {"HSE06": 0.022, "DD-PBE0": 0.021, "r²SCAN": 0.025, "PBEsol": 0.027}, "spin_in_its_sphere_in_HSE06": {"s": 0.001, "p": 0.004}, "isotropic_a_MHz": {"HSE06": -12.1, "DD-PBE0": -10.7, "r²SCAN": -17.3, "PBEsol": -29.7}, "core's_part_of_a_in_HSE06_MHz": 0.53, "axial_b_MHz": {"HSE06": -1.23, "DD-PBE0": -1.23, "r²SCAN": -1.59, "PBEsol": -1.08}, "principal_values_in_HSE06_MHz": [-14.5, -10.9, -10.8], "axis_of_b_in_HSE06": "-0.38 -0.46 0.81", "quadrupole_coupling_eQVzz/h_MHz": {"HSE06": 2.28, "DD-PBE0": 2.27, "r²SCAN": 2.2, "PBEsol": 2.11}, "η_in_HSE06": 0.39}, {"nucleus": "¹⁷O", "count": 1, "place_Å": "1.49 -0.94 1.56", "from_the_nearest_atom_with_the_most_spin_Å": 2.07, "neighbours": "3 Al at 1.81 to 1.94 Å and 1 Hf at 2.07 Å", "spin_on_each_atom": {"HSE06": 0.077, "DD-PBE0": 0.077, "r²SCAN": 0.077, "PBEsol": 0.069}, "spin_in_its_sphere_in_HSE06": {"p": 0.016}, "isotropic_a_MHz": {"HSE06": 2.63, "DD-PBE0": 2.17, "r²SCAN": -3.66, "PBEsol": 1.47}, "core's_part_of_a_in_HSE06_MHz": 3.52, "axial_b_MHz": {"HSE06": -6.89, "DD-PBE0": -6.88, "r²SCAN": -6.74, "PBEsol": -5.87}, "principal_values_in_HSE06_MHz": [-11.1, 10.2, 8.85], "axis_of_b_in_HSE06": "-0.63 -0.23 0.74", "quadrupole_coupling_eQVzz/h_MHz": {"HSE06": 2.13, "DD-PBE0": 2.13, "r²SCAN": 2.14, "PBEsol": 2.05}, "η_in_HSE06": 0.52}, {"nucleus": "¹⁷O", "count": 1, "place_Å": "-1.51 0.54 1.57", "from_the_nearest_atom_with_the_most_spin_Å": 2.08, "neighbours": "3 Al at 1.79 to 1.99 Å and 1 Hf at 2.08 Å", "spin_on_each_atom": {"HSE06": 0.071, "DD-PBE0": 0.071, "r²SCAN": 0.072, "PBEsol": 0.064}, "spin_in_its_sphere_in_HSE06": {"p": 0.013}, "isotropic_a_MHz": {"HSE06": 2.48, "DD-PBE0": 2.12, "r²SCAN": -3.64, "PBEsol": 1.11}, "core's_part_of_a_in_HSE06_MHz": 2.9, "axial_b_MHz": {"HSE06": -5.75, "DD-PBE0": -5.76, "r²SCAN": -5.7, "PBEsol": -4.91}, "principal_values_in_HSE06_MHz": [-9.02, 8.83, 7.63], "axis_of_b_in_HSE06": "0.25 -0.67 0.70", "quadrupole_coupling_eQVzz/h_MHz": {"HSE06": -2.43, "DD-PBE0": -2.44, "r²SCAN": -2.39, "PBEsol": -2.21}, "η_in_HSE06": 0.9}], "agreement_between_methods": {"about": "Each is against HSE06. The overlap is 1 − Σ|s − s′|/Σ(|s| + |s′|) over all atoms, and is 1 where their spins are the same. The counts and the mean are over the shells above that have a principal value of 5 MHz or more in HSE06, and the mean is of the changes' sizes, in the principal value whose axis lies nearest to that of HSE06's largest.", "DD-PBE0": {"overlap_of_the_atoms'_spins": 0.99, "shells_with_the_same_sign_of_a": "7 of 7", "same_strongest_shell": true, "mean_change_in_the_largest_principal_value_percent": 6}, "r²SCAN": {"overlap_of_the_atoms'_spins": 0.98, "shells_with_the_same_sign_of_a": "5 of 7", "same_strongest_shell": true, "mean_change_in_the_largest_principal_value_percent": 36}, "PBEsol": {"overlap_of_the_atoms'_spins": 0.84, "shells_with_the_same_sign_of_a": "6 of 7", "same_strongest_shell": false, "mean_change_in_the_largest_principal_value_percent": 63}}, "host_crystal": {"space_group": "R-3c", "primitive_cell_Å": ["-4.7596 0.0000 0.0000", "2.3798 -4.1219 0.0000", "-2.3798 1.3740 4.3321"], "supercell_matrix": [[-2, -3, -1], [0, 2, -1], [3, 0, -1]], "nearest_image_Å": 12.7}, "run_times": ["a rough start in PBEsol or PBEsol+U, an HSE06 relaxation, and the couplings in HSE06 and then in the three other methods, in VASP (190 atoms): 3,288 s on 16 vCPUs (Intel Xeon)."]}